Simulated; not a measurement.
{"formula": "Sr3Sc2Si3O12", "space_group": "Ia-3d", "property": "refractive index and optical absorption", "method": {"name": "r²SCAN by independent particles, moved to HSE06's gap, without excitons, local fields, phonons or spin–orbit coupling", "program": "dft", "known_error": "In our tests on 54 crystals with direct gaps over 1.2 eV, it missed the refractive index measured below the gap by 3% on average, while Abbe numbers were about a quarter too high, and absorption near the edge was often only half the measured."}, "notes": ["The remaining notes are on the crystal's structure and ground state.", "The gap in r²SCAN is typically 20 to 30% too narrow, by our tests."], "values": {"refractive_index_at_long_wavelengths": 1.77, "electronic_permittivity": 3.14, "refractive_index_at_589_nm": 1.79, "abbe_number": 56, "onset_of_direct_absorption_at_1_per_μm_eV": 6.11, "onset_above_band_gap_eV": 0.6, "onset_of_direct_absorption_at_10_per_μm_eV": 6.96, "direct_absorption_at_589_nm_per_μm": 0, "efficiency_of_an_ideal_solar_cell_0.5_μm_thick_by_direct_absorption_percent": 0.0}, "structure": {"cell": {"a": 12.548}, "sites": [["Sr", "24c", 0.125, 0, 0.25], ["Sc", "16a", 0, 0, 0], ["Si", "24d", 0.375, 0, 0.25], ["O", "96h", 0.0437, 0.0454, 0.6569]], "relaxed_in": "r²SCAN", "starting_structure": "a guess, made by putting other elements into another crystal's structure, and relaxing or resizing it with learned potentials"}, "ground_state": {"method": "r²SCAN", "program": "dft", "energy_above_hull_meV_per_atom": 4, "magnetic_order": "none"}, "notes_on_the_results": {"notes": ["Every transition is moved up by 1.21 eV, which makes the least direct gap 5.51 eV, as in HSE06. That is also its band gap.", "The transition across r²SCAN's least direct gap, at Γ, is forbidden or nearly so: its Kane energy 2|p|²/m is under 0.01 eV. The first transition at that point whose mean Kane energy is 1 eV or more lies 0.60 eV higher.", "Direct absorption that is under 1 per μm, but can still matter in a thick piece, begins at the least direct gap of 5.51 eV.", "Up to 13 eV, the mean ε₂, smoothed by 0.1 eV, has peaks of 3.1 at 7.3 eV, 3.9 at 9.3 eV, 4.3 at 11.1 eV and 3.6 at 12.5 eV.", "The onsets share the error of HSE06's gap. In our tests on crystals other than halides to which it gave 4 to 6 eV, HSE06 missed 14 measured band gaps by 0.4 eV on average, nearly always too narrow, and 28 edges of absorption by as much, either way."]}, "run_times": {"this_property": ["HSE06 single point with band energies (80 atoms, 2×2×2 k-mesh, bands at 1 k-point): 39 s on 32 vCPUs (Intel Xeon).", "r²SCAN single point with independent-particle optics (80 atoms, 3×3×3 k-mesh, 591 bands, k·p interpolation between the k-points): 2.3 min on 16 vCPUs (Intel Xeon).", "r²SCAN single point with independent-particle optics (80 atoms, 3×3×3 k-mesh, 1 k-point for the optics, 230 empty bands): 35 s on 16 vCPUs (Intel Xeon).", "Together these used 66 vCPU-minutes."]}}